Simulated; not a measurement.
{"formula": "CuZn2Al", "space_group": "Pmmn", "property": "optical response and colour of a metal", "method": {"name": "r²SCAN", "program": "dft", "known_error": "In our tests on 21 metals, its reflectance near 633 nm missed the measured one by 4 percentage points in the median, but by 19 to 28 in copper, TiN and AuAl₂, and in an earlier test by 38 in VN."}, "notes": ["The spectrum is that of independent particles, without local fields or spin–orbit coupling. The free electrons' damping isn't calculated, but taken as 0.1 eV. The transitions between bands are smeared by 0.1 eV, and their lifetimes, which would smooth peaks and dips, are left out.", "A reflectance is a flat surface's at normal incidence, and the colour is that of its mirror reflection in daylight. They and ε are means over polarisations. The film is free-standing and has that mean ε, and the sunlight is AM1.5G. The sphere is far smaller than the wavelength, and a value for a range is a mean over photon energy.", "r²SCAN puts the filled d bands of Cu too high, so any transitions from them begin too low, in a true metal by some tenths of an eV.", "The lowest plasmon is taken as the first energy at which ε₁ rises through zero with an ε₂ under 2, or under 5 if that zero is sharp. The strongest peak of energy loss can lie far higher. Over 8 eV ε₁ often grazes zero, so the plasmon can be many eV wide, and another zero could have counted. Its energy hasn't been tested against measurement."], "values": {"unscreened_plasma_energy_of_free_electrons_eV": 7.37, "least_unscreened_plasma_energy_over_polarisations_eV": 6.0, "polarisation_of_plasmon_and_onset": "along a", "lowest_plasmon_eV": 14.09, "interband_onset_eV": null, "reflectance_percent": {"450 nm": 77, "550 nm": 72, "633 nm": 71, "650 nm": 70}, "permittivity_at_633_nm": {"ε1": -7.7, "ε2": 47}, "interband_ε2": {"0.5 eV": 51, "0.75 eV": 43, "1 eV": 16, "1.25 eV": 13, "1.5 eV": 27, "2 eV": 45, "3 eV": 18, "5 eV": 4.6}, "plasmonic_quality_−ε1/ε2_at_633_nm": 0.16, "colour_CIELAB": {"L*": 88, "a*": 0, "b*": -4, "C*": 4}, "sunlight_absorbed_by_an_opaque_piece_percent": 27, "daylight_through_a_10_nm_film_percent": 8, "width_of_hyperbolic_range_eV": 0.18, "absorption_of_a_small_sphere_in_water_um2_per_um3": {"400 to 700 nm": 6.0, "700 to 1350 nm": 3.4}, "mean_interband_ε2_from_800_to_2500_nm": 28}, "structure": {"origin_choice": 2, "cell": {"a": 4.536, "b": 5.207, "c": 4.601}, "sites": [["Cu", "2a", 0.25, 0.25, 0.1628], ["Zn", "4e", 0.25, 0.0015, 0.6588], ["Al", "2b", 0.25, 0.75, 0.1495]], "relaxed_in": "r²SCAN", "starting_structure": "a calculated one from the Alexandria database"}, "ground_state": {"method": "r²SCAN", "program": "dft", "energy_above_hull_meV_per_atom": 63, "magnetic_order": "none"}, "notes_on_the_results": {"notes": ["The free electrons' plasma energy is 7.37 eV (9.1 along a, 6.6 along b and 6.0 along c). The plasmon is given for light polarised along a, where the crystal conducts best. With the transitions between bands, the lowest plasmon lies at 14.09 eV, where that polarisation's ε₁ rises through zero and ε₂, with the free electrons' part, is 0.72.", "Up to 8 eV, the mean ε₂ of the transitions between bands has a local peak of 48 at 1.8 eV. For light polarised along a, the ε₂ of the transitions between bands is already over 1 at 0.3 eV, the lowest energy that is looked at, so no onset is given. A clear window, in which it stays under 1 just above the plasmon, is looked for only where the plasmon lies under 5 eV.", "At 633 nm, by axis, ε is −25 + 32i along a, 1.5 + 56i along b and 0.54 + 52i along c. Depending on the polarisation, it reflects 76% along a, 68% along b and 68% along c, a contrast of 9 points by the unrounded values.", "Between 0.5 and 5 eV, a small sphere of it in water absorbs with its most prominent peak at 1.14 eV, where its cross-section for each volume is 6.3 μm² per μm³ and ε is −3.3 + 12i for the polarisation that absorbs most. By 5 eV that cross-section has risen further, to 82. The sphere's plasmon needs ε₁ near −3.5 and a small ε₂.", "From 1.31 eV to 1.49 eV the crystal is hyperbolic: ε₁ is negative for one polarisation and positive for another, and in both larger in size than ε₂. The loss matters least at 1.40 eV, where ε is −35 + 20i along a, 23 + 20i along b and 24 + 21i along c. Its lower end is set by the positive ε₁, and just beyond it ε is 15 + 16i along c. Its upper end is set by the positive ε₁, and just beyond it ε is 30 + 31i along c."]}, "run_times": {"this_property": ["r²SCAN single point with independent-particle optics (8 atoms, 560 k-points, 280-point k-mesh for the optics, 83 bands, k·p interpolation between the k-points): 63 s on 4 vCPUs (AMD EPYC)."]}}